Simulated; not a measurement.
{"formula": "Bi12TiO20", "space_group": "I23", "property": "the elastic constants, and the bulk, shear and Young's moduli", "method": {"name": "small strains, starting from the crystal as relaxed in AM05", "program": "VASP 6.6.1", "run_in": "AM05", "as_run": ["VASP strained the relaxed crystal, in AM05."], "in_general": "The cell is strained slightly along each independent direction, its atoms are relaxed, and the elastic constants are read from the stresses, in the ground state's own method and magnetic order. The moduli are Hill's means for a dense polycrystal at 0 K. They say how a perfect crystal gives at first, and nothing of when it yields or breaks. Our DFT code, VASP or ABINIT gives the forces and stresses, and our own scripts fit the constants to them. Outside our DFT code they also relax the atoms, and they correct VASP's stress for its cutoff."}, "notes": ["VASP strained the relaxed crystal, in AM05."], "values": {"bulk_modulus_in_GPa": 53, "shear_modulus_in_GPa": 30, "Young's_modulus_in_GPa": 75}, "structure": {"cell": {"a": 10.203}, "sites": [["Bi", "24f", 0.0155, 0.1771, 0.3188], ["Ti", "2a", 0, 0, 0], ["O", "8c", 0.1943, 0.1943, 0.1943], ["O", "8c", 0.3967, 0.3967, 0.3967], ["O", "24f", 0.0107, 0.3682, 0.7489]], "relaxed_in": "AM05", "starting_structure": "a calculated one from the Materials Project"}, "notes_on_the_results": {"notes": ["Elastic constants in GPa (atoms relaxed under strains of about 1%): C₁₁ = 112, C₁₂ = 23.7, C₄₄ = 22.6.", "A polycrystal, by Hill's mean: bulk modulus 53.2 GPa, shear modulus 29.7 GPa, Young's modulus 75.1 GPa, Poisson's ratio 0.26."]}, "run_times": {"this_calculation": ["The learned potential PET-OMat, finite-difference Hessian to precondition DFT's relaxation, 3 runs (33 atoms): 5 to 11 s each on 4 vCPUs (AMD EPYC), summing to 26 s.", "VASP, AM05 relaxation in a fixed cell for the elastic constants, 3 runs (33 atoms, 32 k-points): from 5.5 min (2 steps) to 24 min (5 steps) on 32 vCPUs (AMD EPYC), summing to 53 min.", "Together these used 28 vCPU-hours."]}}